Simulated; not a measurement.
{"formula": "Pt2SnSe6", "space_group": "C2/m", "property": "spin–orbit splittings at the band edges", "method": {"name": "r²SCAN with spin–orbit coupling", "program": "dft", "known_error": "In our tests on 11 semiconductors with no atom heavier than tellurium, r²SCAN's split-off energies were typically 5% under the measured ones (in Carrier and Wei, arXiv:cond-mat/0403409), while its gaps are usually too narrow, and its spin splittings have had only one test against measurement (Sakano et al., arXiv:1205.3005)."}, "notes": ["The bands, and so the gap, were made self-consistent with spin–orbit coupling, with no atom moved.", "The crystal has an inversion, which with time reversal keeps every level twofold, so no band's spins are split.", "Coordinates of k are in the reciprocal axes of the conventional cell."], "caution": "The crystal's structure or ground state is in some doubt; see the notes after the results.", "values": {"r²SCAN_gap_without_the_coupling_eV": 0.71, "r²SCAN_gap_with_the_coupling_eV": 0.67, "valence_top_at": "Γ", "conduction_bottom_at": "near k = (0, 0.29, 0)", "valence_spin_splitting_meV": 0, "valence_spin_splitting_coefficient_α_eV_Å": 0, "conduction_spin_splitting_meV": 0, "conduction_spin_splitting_coefficient_α_eV_Å": 0}, "structure": {"cell": {"a": 11.86, "b": 3.745, "c": 10.378, "beta": 113.6}, "sites": [["Pt", "4i", 0.3312, 0, 0.6642], ["Sn", "2a", 0, 0, 0], ["Se", "4i", 0.0136, 0, 0.2655], ["Se", "4i", 0.3229, 0, 0.4195], ["Se", "4i", 0.3217, 0, 0.9018]], "relaxed_in": "r²SCAN+rVV10", "starting_structure": "a guess, made by putting other elements into another crystal's structure, and relaxing or resizing it with learned potentials"}, "ground_state": {"method": "r²SCAN+rVV10", "program": "dft", "energy_above_hull_meV_per_atom": 1, "magnetic_order": "none"}, "notes_on_the_results": {"notes": ["Without the coupling, neither edge is a threefold level that lies clear of the other bands, so no split-off energy is given.", "The remaining notes are on the crystal's structure and ground state.", "At its size, the gap in r²SCAN+rVV10 is typically 20 to 40% too narrow, by our tests, and can be under half the real one."]}, "run_times": {"this_property": ["r²SCAN single point, 2 runs (9 atoms): 8 s (48 k-points) and 18 s (180 k-points) on 4 vCPUs (AMD EPYC).", "r²SCAN single point with band energies (9 atoms, 120 k-points, bands at 179 k-points): 13 s on 16 vCPUs (AMD EPYC).", "r²SCAN single point with band energies, 2 runs (9 atoms, 120 k-points): 15 s (bands at 27 k-points) and 17 s (bands at 43 k-points) on 4 vCPUs (AMD EPYC).", "r²SCAN+SOC single point with band energies (9 atoms, 100 k-points, with a search for the band edges over many further k-points): 20 s on 16 vCPUs (AMD EPYC).", "Together these used 13 vCPU-minutes."]}}